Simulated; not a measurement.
{"material": "amorphous SiO₂/largely crystalline HfO₂ with an oxide layer of 50% Ra and 50% Yb", "family": "dipole layers between amorphous silica and largely crystalline hafnia", "design": {"dopant": "Yb", "codopant": "Ra", "share": 50}, "added_cations_1e14_per_cm2": {"Ra": 3.63, "Yb": 3.63}, "method": "Learned potentials made this structure. NEP89 quenched the two films, and PET-MAD relaxed them, and then, with every mass set to 25 u, melted the middle of the stack at 5000 K, held it at 3200 K for 4.5 ps, cooled it to 1400 K in 9 ps and then to 100 K, and relaxed it. r²SCAN in VASP at 420 eV (PAW, Γ point, dipole correction) then relaxed it for up to 12 steps, towards 0.12 eV/Å. Atoms tagged 0 stayed where the potentials put them, and those tagged 2 moved as one body. A threshold shift is the vacuum step of a blank, which is the same stack with a layer of HfO₂, less this stack's. The learned potential is poor for open 4f shells, so it melted Lu in place of Yb, and only the DFT relaxation tells the two apart. There Yb is trivalent, with its 4f electrons held in the core, so their levels are left out of the gap. Our DFT code has no PAW file of Eu, Gd or Yb with 4f in the core, so VASP calculated these cells. The undoped ones are our DFT code's.", "check_against_measurements": "This method missed its check: for six elements, differences between mean shifts were 0.32 V off, where 0.25 was allowed and predicting no change gives 0.44. That supports a large change's direction, and not its size. The other quantities are unchecked. No measured shift was compared for Ra. No measured shift was compared for Yb.", "limits": "There is no silicon channel, gate metal or fixed charge, and the layer was put at the interface by hand. The potentials have no explicit long-range electrostatics. PET-MAD's energies favour large dipoles more than r²SCAN's do, so it probably exaggerates differences between layers. The slab's free faces can set its gap. The melt's height is fixed by an assumed volume for each oxide, which the added thickness mostly repeats.", "note": "This is one small glass. Its step scatters from glass to glass by 0.6 to 1.2 V, depending on the layer, so only the mean of many is a prediction. A state's shares are of its weight inside VASP's PAW spheres, and another division would give other shares.", "zero_of_the_shifts": "The blank only adds HfO₂ to HfO₂, which should shift nothing, yet its vacuum step lies 0.26 ± 0.05 V from that of the stack with no layer, for an unknown cause. So the zero of these shifts is unsure by about that much, and those from the blank were mostly more negative than the measured ones.", "threshold_shift_of_all_cells_V": {"mean": -0.791, "standard_error": 0.085, "cells": 128, "mean_from_the_stack_with_no_layer": -0.526}, "r2SCAN": {"vacuum_step_hafnia_less_silica_eV": -0.771, "slab_gap_eV": 3.828, "highest_filled_state_shares": {"O": 0.91, "Si": 0.0, "Hf": 0.06, "Yb": 0.01, "Ra": 0.03}, "lowest_empty_state_shares": {"O": 0.29, "Si": 0.03, "Hf": 0.08, "Yb": 0.32, "Ra": 0.28}, "threshold_shift_V": -0.729, "largest_force_left_eV_per_angstrom": 0.322, "dopants": {"Ra": {"effective_coordination_number": 5.95, "oxygen_bond_angstrom": 2.77, "share_of_its_oxygens_on_Si": 0.45, "share_of_its_oxygens_on_Hf": 0.6}, "Yb": {"effective_coordination_number": 4.94, "oxygen_bond_angstrom": 2.17, "share_of_its_oxygens_on_Si": 0.5, "share_of_its_oxygens_on_Hf": 0.36}}, "Si_O_Si_bridges": 43, "oxygens_on_one_Si": 10, "O_O_bonds": 0}, "structure_from_the_learned_potentials": {"cell_angstrom": [10.5, 10.5, 29.0], "elements": "O Si O O O O Si O O O Si O O O Si O O Si O Si O Si O O O Si O Si Si O Si Si O O O O Si O O O O O Si O O O O O Si Si Si Si O O O O O O O O Si O O Si Si Si O O Si O Si O O Hf O Hf Hf Hf Hf O Hf O Hf Hf O O Hf O Hf O Hf O Hf O O Hf O O O Hf O Hf O O O O O O O O O O Hf O O O O O O O O O O O Hf Hf Hf O Hf O O Hf O O O O Hf O Hf O Hf O O O O O O Yb Ra Ra O O O Yb Ra O Yb O O Yb O Ra", "tags": "010100001001101001000101011101000010001111011110110101011011111010010011112211221221121212112222111112212221122121222111122212211112121112222121111111111111111111", "positions_angstrom": [[2.121, 7.28, 5.01], [6.548, 9.008, 9.685], [10.264, 1.556, 7.745], [2.794, 2.232, 14.517], [2.691, 8.242, 7.5], [8.355, 8.876, 6.565], [4.831, 10.38, 5.894], [0.05, 10.174, 5.784], [5.649, 1.628, 11.616], [6.27, 8.581, 8.133], [0.687, 0.964, 6.522], [1.175, 0.608, 11.712], [1.345, 2.475, 9.723], [10.127, 7.461, 5.381], [4.835, 7.86, 11.654], [0.096, 8.623, 7.797], [5.405, 4.219, 6.16], [4.781, 5.365, 9.905], [1.073, 3.748, 7.35], [0.381, 2.865, 8.504], [3.674, 9.359, 5.316], [8.899, 3.786, 10.529], [3.021, 3.514, 5.487], [7.484, 7.865, 10.373], [0.8, 4.905, 5.026], [4.293, 2.912, 14.5], [4.65, 3.711, 13.096], [4.643, 2.915, 11.661], [0.868, 6.426, 5.594], [5.079, 3.876, 10.451], [1.425, 3.586, 5.775], [3.498, 0.993, 8.116], [4.831, 1.484, 5.42], [4.603, 10.494, 7.486], [7.91, 0.727, 12.538], [6.742, 6.724, 6.403], [9.913, 8.779, 6.335], [4.023, 2.496, 7.719], [3.168, 0.686, 9.673], [1.362, 6.077, 11.99], [9.891, 3.698, 11.772], [7.854, 2.522, 10.556], [6.857, 8.356, 6.647], [3.162, 5.563, 10.012], [8.022, 6.525, 15.456], [9.669, 3.734, 9.112], [5.368, 6.422, 11.011], [1.055, 6.288, 7.213], [2.292, 6.674, 10.791], [8.327, 5.75, 14.111], [1.317, 7.613, 8.103], [8.092, 6.647, 11.239], [0.813, 2.128, 5.372], [5.165, 8.989, 10.521], [2.126, 0.716, 7.264], [3.134, 2.329, 11.622], [10.001, 6.006, 13.755], [6.137, 9.443, 5.651], [7.18, 10.492, 10.021], [1.367, 7.385, 9.688], [2.111, 1.448, 10.697], [0.626, 8.433, 13.216], [4.1, 3.785, 15.863], [5.452, 5.758, 6.773], [7.161, 1.191, 11.139], [3.242, 7.932, 5.982], [4.287, 6.706, 6.167], [5.242, 8.329, 13.119], [4.372, 2.923, 6.176], [5.309, 5.519, 8.38], [0.183, 7.022, 12.604], [7.581, 6.384, 12.793], [5.751, 1.724, 18.686], [7.925, 5.879, 18.696], [2.609, 3.391, 21.969], [4.36, 4.805, 22.455], [2.205, 2.967, 16.442], [9.588, 3.105, 19.85], [4.359, 10.052, 22.468], [6.114, 5.917, 22.174], [6.12, 8.368, 19.78], [9.608, 3.387, 21.973], [0.859, 4.802, 22.455], [2.639, 8.288, 19.835], [2.145, 4.288, 18.131], [2.609, 0.665, 22.172], [9.625, 8.506, 19.821], [4.358, 8.678, 23.94], [0.986, 0.545, 18.71], [7.855, 3.43, 23.927], [4.338, 0.194, 18.162], [0.931, 4.112, 15.603], [9.61, 2.136, 23.556], [2.608, 8.639, 21.985], [4.356, 3.433, 23.925], [0.86, 10.05, 22.468], [0.875, 2.029, 20.084], [0.815, 7.251, 20.234], [0.788, 9.797, 20.336], [0.744, 5.809, 18.813], [4.384, 9.806, 20.199], [7.861, 4.803, 22.458], [0.859, 6.237, 23.985], [7.97, 9.873, 20.161], [4.36, 0.994, 23.985], [6.106, 3.392, 21.971], [6.107, 8.64, 21.985], [0.891, 4.522, 20.368], [7.879, 4.605, 20.356], [0.86, 0.993, 23.986], [0.862, 3.431, 23.925], [4.334, 10.11, 16.311], [2.61, 7.384, 23.564], [4.325, 4.164, 20.22], [7.865, 6.236, 23.988], [9.609, 0.66, 22.177], [6.111, 0.665, 22.174], [7.905, 7.299, 20.175], [2.975, 1.799, 18.503], [7.681, 1.12, 16.41], [2.123, 7.049, 18.064], [9.611, 5.915, 22.17], [9.607, 8.636, 21.983], [4.359, 6.238, 23.984], [6.184, 3.376, 19.814], [7.858, 10.05, 22.47], [6.11, 2.141, 23.555], [9.978, 9.674, 18.005], [2.528, 3.256, 19.862], [7.816, 2.112, 20.092], [9.562, 1.621, 18.356], [2.61, 2.141, 23.554], [6.224, 9.745, 18.244], [2.608, 5.917, 22.169], [4.382, 7.278, 19.756], [9.34, 9.627, 14.881], [7.602, 0.762, 18.601], [7.86, 0.991, 23.99], [9.611, 7.383, 23.564], [0.86, 8.678, 23.94], [6.111, 7.386, 23.566], [2.507, 9.679, 18.372], [7.855, 8.677, 23.941], [6.472, 4.508, 18.229], [1.245, 1.192, 16.692], [8.07, 5.214, 10.499], [5.458, 1.799, 14.557], [9.946, 10.421, 12.962], [6.71, 8.812, 15.526], [4.414, 5.943, 17.362], [9.638, 7.038, 18.263], [3.201, 7.759, 11.573], [8.311, 4.109, 14.213], [9.742, 0.718, 16.212], [3.378, 10.216, 13.777], [6.56, 7.231, 18.03], [7.528, 2.064, 14.428], [9.824, 1.703, 14.258], [9.588, 7.257, 11.455], [0.005, 3.655, 13.742], [9.604, 4.53, 18.414], [0.266, 7.705, 15.983]]}, "structure_after_r2SCAN": {"cell_angstrom": [10.5, 10.5, 29.0], "elements": "O Si O O O O Si O O O Si O O O Si O O Si O Si O Si O O O Si O Si Si O Si Si O O O O Si O O O O O Si O O O O O Si Si Si Si O O O O O O O O Si O O Si Si Si O O Si O Si O O Hf O Hf Hf Hf Hf O Hf O Hf Hf O O Hf O Hf O Hf O Hf O O Hf O O O Hf O Hf O O O O O O O O O O Hf O O O O O O O O O O O Hf Hf Hf O Hf O O Hf O O O O Hf O Hf O Hf O O O O O O Yb Ra Ra O O O Yb Ra O Yb O O Yb O Ra", "tags": "010100001001101001000101011101000010001111011110110101011011111010010011112211221221121212112222111112212221122121222111122212211112121112222121111111111111111111", "positions_angstrom": [[2.121, 7.28, 5.01], [6.53, 8.884, 9.696], [10.264, 1.556, 7.745], [3.074, 2.155, 14.31], [2.691, 8.242, 7.5], [8.355, 8.876, 6.565], [4.831, 10.38, 5.894], [0.05, 10.174, 5.784], [5.638, 1.456, 11.449], [6.27, 8.581, 8.133], [0.687, 0.964, 6.522], [1.286, 0.58, 11.672], [1.336, 2.463, 9.721], [10.127, 7.461, 5.381], [4.873, 7.698, 11.666], [0.096, 8.623, 7.797], [5.405, 4.219, 6.16], [4.821, 5.256, 9.88], [1.073, 3.748, 7.35], [0.381, 2.865, 8.504], [3.674, 9.359, 5.316], [8.767, 3.68, 10.405], [3.021, 3.514, 5.487], [7.443, 7.726, 10.374], [0.8, 4.905, 5.026], [4.583, 2.786, 14.326], [4.922, 3.632, 12.943], [4.741, 2.818, 11.539], [0.868, 6.426, 5.594], [5.144, 3.74, 10.294], [1.425, 3.586, 5.775], [3.498, 0.993, 8.116], [4.831, 1.484, 5.42], [4.603, 10.494, 7.486], [7.99, 0.671, 12.404], [6.742, 6.724, 6.403], [9.913, 8.779, 6.335], [4.023, 2.496, 7.719], [3.197, 0.678, 9.661], [1.376, 5.863, 11.848], [9.716, 3.604, 11.674], [7.819, 2.357, 10.332], [6.857, 8.356, 6.647], [3.209, 5.463, 9.95], [8.254, 6.424, 15.432], [9.639, 3.733, 9.047], [5.415, 6.264, 11.026], [1.055, 6.288, 7.213], [2.344, 6.558, 10.743], [8.458, 5.644, 14.072], [1.317, 7.613, 8.103], [7.979, 6.418, 11.165], [0.813, 2.128, 5.372], [5.138, 8.834, 10.511], [2.126, 0.716, 7.264], [3.181, 2.389, 11.551], [10.074, 5.91, 13.595], [6.137, 9.443, 5.651], [7.205, 10.334, 9.973], [1.445, 7.369, 9.678], [2.169, 1.465, 10.676], [0.525, 8.304, 12.755], [4.429, 3.665, 15.674], [5.452, 5.758, 6.773], [7.174, 1.063, 11.033], [3.242, 7.932, 5.982], [4.287, 6.706, 6.167], [5.332, 8.165, 13.106], [4.372, 2.923, 6.176], [5.309, 5.519, 8.38], [0.134, 6.823, 12.318], [7.63, 6.236, 12.773], [6.051, 1.757, 18.408], [8.271, 5.903, 18.245], [2.962, 3.389, 21.58], [4.712, 4.804, 22.066], [2.477, 2.972, 16.158], [9.919, 3.122, 19.486], [4.712, 10.051, 22.079], [6.466, 5.916, 21.785], [6.458, 8.347, 19.422], [9.961, 3.386, 21.584], [1.212, 4.801, 22.066], [2.965, 8.278, 19.463], [2.472, 4.314, 17.778], [2.962, 0.664, 21.783], [9.974, 8.49, 19.448], [4.711, 8.677, 23.551], [1.332, 0.556, 18.405], [8.208, 3.428, 23.538], [4.661, 0.224, 17.897], [1.249, 4.136, 15.259], [9.963, 2.135, 23.168], [2.961, 8.637, 21.596], [4.708, 3.432, 23.536], [1.213, 10.049, 22.079], [1.222, 2.08, 19.721], [1.155, 7.251, 19.875], [1.118, 9.801, 19.994], [1.092, 5.825, 18.445], [4.728, 9.818, 19.873], [8.214, 4.801, 22.069], [1.211, 6.235, 23.596], [8.333, 9.886, 19.824], [4.712, 0.992, 23.596], [6.459, 3.391, 21.582], [6.459, 8.639, 21.596], [1.249, 4.552, 20.002], [8.229, 4.654, 19.96], [1.212, 0.991, 23.598], [1.215, 3.43, 23.536], [4.598, 10.084, 16.073], [2.962, 7.382, 23.175], [4.67, 4.202, 19.843], [8.217, 6.235, 23.599], [9.962, 0.658, 21.788], [6.464, 0.664, 21.785], [8.267, 7.31, 19.767], [3.301, 1.828, 18.164], [7.969, 1.082, 16.207], [2.45, 7.082, 17.701], [9.963, 5.914, 21.781], [9.96, 8.635, 21.594], [4.712, 6.236, 23.595], [6.53, 3.444, 19.43], [8.21, 10.049, 22.081], [6.462, 2.139, 23.166], [10.373, 9.65, 17.675], [2.874, 3.298, 19.496], [8.135, 2.178, 19.757], [9.869, 1.581, 18.086], [2.963, 2.14, 23.165], [6.538, 9.778, 17.958], [2.961, 5.916, 21.78], [4.709, 7.312, 19.383], [9.621, 9.6, 14.646], [7.888, 0.788, 18.341], [8.212, 0.99, 23.601], [9.964, 7.382, 23.175], [1.212, 8.677, 23.551], [6.464, 7.384, 23.177], [2.849, 9.731, 18.091], [8.207, 8.676, 23.552], [6.861, 4.502, 17.815], [1.507, 1.234, 16.404], [7.797, 5.005, 10.398], [5.699, 1.631, 14.314], [10.032, 10.352, 12.733], [6.946, 8.849, 15.361], [4.751, 5.95, 16.974], [10.001, 7.033, 17.899], [3.243, 7.568, 11.624], [8.478, 4.016, 14.187], [10.026, 0.659, 15.991], [3.548, 10.149, 13.668], [6.867, 7.254, 17.717], [7.751, 2.02, 14.308], [9.985, 1.649, 14.037], [9.557, 6.789, 11.145], [0.164, 3.604, 13.525], [9.976, 4.514, 18.039], [0.58, 7.667, 15.608]]}, "run_times": ["melt and quench of 2 cells with the learned potential PET-MAD, 64 runs (162 atoms): 2,057 to 6,083 s each on 4 vCPUs (AMD EPYC, Intel Xeon).", "r²SCAN relaxation in VASP, 128 runs (162 atoms): 1,213 to 7,098 s each on 16 vCPUs (AMD EPYC, Intel Xeon).", "HSE06 single point in VASP, 4 runs (162 atoms): 1,849 to 2,240 s each on 16 vCPUs (AMD EPYC, Intel Xeon)."]}